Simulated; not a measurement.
{"material": "amorphous SiO₂/largely crystalline HfO₂ with an oxide layer of 75% Gd and 25% Ge", "family": "dipole layers between amorphous silica and largely crystalline hafnia", "design": {"dopant": "Ge", "codopant": "Gd", "share": 75}, "added_cations_1e14_per_cm2": {"Gd": 5.44, "Ge": 1.81}, "method": "Learned potentials made this structure. NEP89 quenched the two films, and PET-MAD relaxed them, and then, with every mass set to 25 u, melted the middle of the stack at 5000 K, held it at 3200 K for 4.5 ps, cooled it to 1400 K in 9 ps and then to 100 K, and relaxed it. r²SCAN in VASP at 420 eV (PAW, Γ point, dipole correction) then relaxed it for up to 12 steps, towards 0.12 eV/Å. Atoms tagged 0 stayed where the potentials put them, and those tagged 2 moved as one body. A threshold shift is the vacuum step of a blank, which is the same stack with a layer of HfO₂, less this stack's. The learned potential is poor for open 4f shells, so it melted Y in place of Gd, and only the DFT relaxation tells the two apart. There Gd is trivalent, with its 4f electrons held in the core, so their levels are left out of the gap. Our DFT code has no PAW file of Eu, Gd or Yb with 4f in the core, so VASP calculated these cells. The undoped ones are our DFT code's.", "check_against_measurements": "This method missed its check: for six elements, differences between mean shifts were 0.32 V off, where 0.25 was allowed and predicting no change gives 0.44. That supports a large change's direction, and not its size. The other quantities are unchecked. Measured with Gd alone, in other stacks: about −0.35 V from a cap of unknown dose, though +0.11 V without the gate's silicon overlayer (Caraveo-Frescas et al., Applied Physics Letters, 2012). No measured shift was compared for Ge.", "limits": "There is no silicon channel, gate metal or fixed charge, and the layer was put at the interface by hand. The potentials have no explicit long-range electrostatics. PET-MAD's energies favour large dipoles more than r²SCAN's do, so it probably exaggerates differences between layers. The slab's free faces can set its gap. The melt's height is fixed by an assumed volume for each oxide, which the added thickness mostly repeats.", "note": "This is one small glass. Its step scatters from glass to glass by 0.6 to 1.2 V, depending on the layer, so only the mean of many is a prediction. A state's shares are of its weight inside VASP's PAW spheres, and another division would give other shares.", "zero_of_the_shifts": "The blank only adds HfO₂ to HfO₂, which should shift nothing, yet its vacuum step lies 0.26 ± 0.05 V from that of the stack with no layer, for an unknown cause. So the zero of these shifts is unsure by about that much, and those from the blank were mostly more negative than the measured ones.", "threshold_shift_of_all_cells_V": {"mean": -0.382, "standard_error": 0.074, "cells": 127, "mean_from_the_stack_with_no_layer": -0.122}, "r2SCAN": {"vacuum_step_hafnia_less_silica_eV": -1.948, "slab_gap_eV": 3.787, "highest_filled_state_shares": {"Si": 0.0, "O": 0.95, "Hf": 0.0, "Gd": 0.05, "Ge": 0.0}, "lowest_empty_state_shares": {"Si": 0.0, "O": 0.23, "Hf": 0.58, "Gd": 0.17, "Ge": 0.01}, "threshold_shift_V": -0.144, "largest_force_left_eV_per_angstrom": 0.065, "dopants": {"Gd": {"effective_coordination_number": 5.02, "oxygen_bond_angstrom": 2.255, "share_of_its_oxygens_on_Si": 0.44, "share_of_its_oxygens_on_Hf": 0.56}, "Ge": {"effective_coordination_number": 3.99, "oxygen_bond_angstrom": 1.759, "share_of_its_oxygens_on_Si": 0.25, "share_of_its_oxygens_on_Hf": 0.75}}, "Si_O_Si_bridges": 42, "oxygens_on_one_Si": 12, "O_O_bonds": 0}, "structure_from_the_learned_potentials": {"cell_angstrom": [10.5, 10.5, 29.0], "elements": "Si O Si Si Si O O O O Si O O Si O O O O O Si O O Si O O Si Si O Si O Si O O O O Si O O Si O Si O O O Si Si O Si Si Si O Si O O O Si O O O O O O O O Si O O O O O Si O O O Hf Hf Hf Hf Hf Hf O Hf O Hf O O O O O Hf Hf O O O O Hf O O O Hf O O O O O Hf O O O O Hf Hf Hf Hf O O O O O O O O Hf O Hf O O O Hf O O O O Hf O O O O Hf O Hf O O Hf O O O Gd Gd Ge O O Gd O Gd O Gd O O O O Ge O O O Gd", "tags": "111101100011101111100011001001100010010001111001001111000110010000110111121221211111212122211222211112121211212212112211112112211122112222221222111111111111111111111", "positions_angstrom": [[9.564, 8.117, 11.756], [9.673, 9.664, 12.083], [1.981, 8.976, 14.709], [2.19, 7.144, 9.365], [8.864, 7.868, 6.24], [8.923, 1.886, 12.301], [1.372, 5.828, 9.926], [5.533, 2.681, 6.577], [7.373, 4.471, 5.937], [2.384, 2.802, 8.793], [5.16, 3.355, 12.355], [9.506, 4.435, 10.177], [6.186, 9.514, 10.992], [10.433, 10.126, 8.468], [2.996, 1.465, 9.52], [8.851, 1.389, 9.626], [9.338, 7.837, 10.143], [5.345, 2.162, 9.848], [7.989, 7.548, 9.308], [9.747, 3.645, 5.288], [7.304, 3.575, 8.381], [9.928, 2.061, 5.668], [6.049, 8.709, 12.385], [0.419, 7.333, 12.202], [4.35, 5.27, 8.697], [6.373, 3.944, 7.088], [2.267, 8.247, 10.547], [0.784, 9.171, 7.456], [3.167, 4.187, 8.578], [6.875, 7.511, 13.203], [8.325, 7.369, 12.494], [6.188, 0.344, 5.558], [8.029, 0.079, 7.404], [1.421, 7.861, 8.142], [0.592, 4.525, 10.568], [2.064, 2.247, 7.329], [4.922, 0.519, 7.911], [0.874, 3.873, 13.754], [10.311, 8.581, 6.319], [8.949, 4.845, 6.07], [3.718, 6.763, 8.777], [8.283, 3.958, 19.84], [7.055, 0.376, 11.235], [8.48, 4.655, 8.94], [4.491, 0.866, 9.432], [1.906, 10.106, 6.773], [2.13, 1.106, 6.196], [8.06, 1.618, 10.984], [5.07, 1.144, 6.411], [5.334, 5.141, 7.429], [5.662, 3.398, 10.818], [2.025, 9.182, 13.091], [4.778, 10.097, 10.393], [7.616, 5.964, 9.367], [7.746, 10.481, 5.798], [3.649, 1.097, 5.613], [9.071, 6.394, 5.565], [5.123, 4.783, 10.11], [4.596, 4.301, 15.352], [9.815, 1.931, 7.297], [0.899, 1.515, 5.198], [7.268, 3.096, 11.074], [9.45, 4.824, 7.627], [9.256, 0.728, 8.236], [8.181, 7.773, 7.725], [7.981, 8.925, 5.358], [0.732, 4.444, 12.201], [1.162, 2.313, 13.671], [8.751, 1.072, 5.081], [1.966, 7.835, 12.102], [6.818, 8.518, 9.87], [1.198, 3.212, 9.816], [7.334, 0.492, 18.292], [7.106, 9.157, 23.49], [6.935, 8.07, 16.71], [8.856, 6.573, 22.391], [5.353, 1.322, 22.388], [3.488, 5.795, 19.489], [5.354, 6.571, 22.392], [1.283, 9.129, 19.765], [7.152, 5.884, 19.54], [5.973, 2.401, 17.266], [7.677, 1.161, 16.329], [8.903, 1.592, 14.884], [1.852, 10.452, 23.86], [8.462, 9.629, 16.415], [0.109, 5.165, 21.912], [5.99, 4.354, 18.796], [0.105, 9.16, 23.491], [1.854, 6.572, 22.395], [0.101, 10.414, 21.907], [1.944, 1.039, 20.296], [1.62, 6.309, 20.186], [3.602, 10.409, 21.904], [0.105, 3.908, 23.493], [7.105, 2.434, 22.101], [1.852, 2.758, 23.916], [5.307, 6.366, 20.293], [7.406, 9.846, 19.854], [7.005, 8.044, 18.926], [9.075, 6.421, 20.237], [8.856, 8.009, 23.918], [0.196, 0.29, 17.726], [5.354, 10.45, 23.861], [6.946, 2.412, 19.137], [0.105, 7.69, 22.1], [8.532, 2.754, 17.428], [7.097, 7.908, 14.758], [8.852, 10.451, 23.865], [2.339, 2.296, 18.646], [8.856, 1.322, 22.39], [3.605, 9.158, 23.489], [0.043, 0.381, 19.738], [1.854, 8.012, 23.919], [5.73, 1.157, 20.221], [3.068, 5.553, 17.332], [7.106, 10.408, 21.905], [3.604, 7.684, 22.103], [0.386, 2.589, 19.195], [3.513, 7.775, 18.811], [7.481, 4.187, 15.366], [6.086, 4.582, 16.724], [0.104, 2.442, 22.098], [9.211, 4.412, 16.581], [7.822, 5.763, 17.466], [7.105, 7.684, 22.102], [8.851, 5.2, 23.862], [0.118, 7.589, 19.38], [9.279, 9.172, 19.784], [3.501, 0.69, 18.2], [5.354, 2.758, 23.915], [3.6, 5.157, 21.909], [10.197, 4.326, 19.892], [2.673, 2.74, 16.649], [7.102, 5.158, 21.907], [3.603, 2.435, 22.101], [5.352, 5.199, 23.865], [3.603, 3.906, 23.492], [8.856, 2.759, 23.918], [1.852, 1.324, 22.387], [2.191, 7.491, 15.229], [5.355, 8.009, 23.915], [7.104, 3.906, 23.49], [1.854, 5.201, 23.872], [3.014, 6.716, 12.485], [5.53, 6.565, 16.704], [3.36, 9.745, 19.783], [10.32, 0.662, 13.467], [10.186, 9.469, 16.713], [8.7, 1.167, 20.292], [10.407, 5.121, 18.121], [3.737, 7.815, 16.689], [2.234, 4.617, 14.44], [7.317, 2.792, 13.627], [5.486, 9.363, 16.732], [4.413, 0.916, 16.206], [3.106, 3.83, 19.452], [6.245, 1.344, 14.917], [0.464, 9.593, 15.122], [10.229, 4.302, 14.855], [2.959, 4.356, 16.045], [10.459, 7.908, 17.435], [6.082, 6.124, 13.144], [3.072, 9.871, 15.496], [4.224, 5.188, 13.176]]}, "structure_after_r2SCAN": {"cell_angstrom": [10.5, 10.5, 29.0], "elements": "Si O Si Si Si O O O O Si O O Si O O O O O Si O O Si O O Si Si O Si O Si O O O O Si O O Si O Si O O O Si Si O Si Si Si O Si O O O Si O O O O O O O O Si O O O O O Si O O O Hf Hf Hf Hf Hf Hf O Hf O Hf O O O O O Hf Hf O O O O Hf O O O Hf O O O O O Hf O O O O Hf Hf Hf Hf O O O O O O O O Hf O Hf O O O Hf O O O O Hf O O O O Hf O Hf O O Hf O O O Gd Gd Ge O O Gd O Gd O Gd O O O O Ge O O O Gd", "tags": "111101100011101111100011001001100010010001111001001111000110010000110111121221211111212122211222211112121211212212112211112112211122112222221222111111111111111111111", "positions_angstrom": [[9.61, 8.155, 11.703], [9.642, 9.708, 12.027], [2.035, 9.092, 14.605], [2.209, 7.171, 9.347], [8.864, 7.868, 6.24], [8.969, 1.984, 12.244], [1.401, 5.86, 9.91], [5.533, 2.681, 6.577], [7.373, 4.471, 5.937], [2.384, 2.802, 8.793], [5.207, 3.373, 12.326], [9.526, 4.464, 10.164], [6.226, 9.552, 10.998], [10.433, 10.126, 8.468], [2.992, 1.462, 9.527], [8.861, 1.4, 9.615], [9.396, 7.836, 10.098], [5.332, 2.184, 9.821], [8.016, 7.558, 9.306], [9.747, 3.645, 5.288], [7.304, 3.575, 8.381], [9.928, 2.061, 5.668], [6.12, 8.744, 12.394], [0.489, 7.43, 12.174], [4.35, 5.27, 8.697], [6.373, 3.944, 7.088], [2.282, 8.336, 10.47], [0.784, 9.171, 7.456], [3.167, 4.187, 8.578], [6.977, 7.556, 13.187], [8.387, 7.358, 12.42], [6.188, 0.344, 5.558], [8.029, 0.079, 7.404], [1.421, 7.861, 8.142], [0.613, 4.564, 10.532], [2.064, 2.247, 7.329], [4.922, 0.519, 7.911], [0.968, 3.984, 13.698], [10.311, 8.581, 6.319], [8.949, 4.845, 6.07], [3.718, 6.763, 8.777], [8.434, 4.097, 19.734], [7.06, 0.437, 11.243], [8.479, 4.664, 8.939], [4.49, 0.868, 9.428], [1.906, 10.106, 6.773], [2.13, 1.106, 6.196], [8.077, 1.655, 10.962], [5.07, 1.144, 6.411], [5.334, 5.141, 7.429], [5.676, 3.407, 10.781], [2.064, 9.328, 12.989], [4.807, 10.117, 10.405], [7.619, 5.976, 9.384], [7.746, 10.481, 5.798], [3.649, 1.097, 5.613], [9.071, 6.394, 5.565], [5.113, 4.807, 10.122], [4.69, 4.408, 15.294], [9.815, 1.931, 7.297], [0.899, 1.515, 5.198], [7.287, 3.136, 11.001], [9.45, 4.824, 7.627], [9.256, 0.728, 8.236], [8.181, 7.773, 7.725], [7.981, 8.925, 5.358], [0.796, 4.548, 12.156], [1.302, 2.432, 13.599], [8.751, 1.072, 5.081], [2.02, 7.962, 12.033], [6.879, 8.561, 9.886], [1.206, 3.224, 9.82], [7.455, 0.64, 18.182], [7.242, 9.281, 23.36], [7.037, 8.227, 16.643], [8.992, 6.697, 22.262], [5.49, 1.445, 22.259], [3.618, 5.946, 19.385], [5.49, 6.695, 22.263], [1.429, 9.295, 19.622], [7.293, 6.016, 19.433], [6.104, 2.553, 17.164], [7.782, 1.299, 16.23], [9.035, 1.721, 14.83], [1.989, 10.576, 23.73], [8.556, 9.771, 16.33], [0.245, 5.288, 21.782], [6.127, 4.483, 18.715], [0.241, 9.284, 23.361], [1.99, 6.695, 22.266], [0.237, 10.538, 21.777], [2.078, 1.193, 20.183], [1.749, 6.454, 20.084], [3.739, 10.533, 21.775], [0.241, 4.032, 23.363], [7.242, 2.558, 21.971], [1.988, 2.882, 23.787], [5.447, 6.506, 20.178], [7.54, 10.012, 19.739], [7.14, 8.206, 18.825], [9.209, 6.556, 20.126], [8.992, 8.133, 23.788], [0.3, 0.44, 17.623], [5.49, 10.574, 23.732], [7.103, 2.564, 19.015], [0.242, 7.814, 21.971], [8.628, 2.888, 17.362], [7.266, 7.998, 14.713], [8.989, 10.574, 23.736], [2.436, 2.449, 18.536], [8.992, 1.446, 22.261], [3.741, 9.281, 23.36], [0.18, 0.525, 19.625], [1.99, 8.135, 23.79], [5.88, 1.259, 20.104], [3.196, 5.701, 17.244], [7.243, 10.531, 21.776], [3.74, 7.808, 21.974], [0.495, 2.72, 19.097], [3.629, 7.887, 18.702], [7.59, 4.326, 15.322], [6.191, 4.721, 16.651], [0.24, 2.566, 21.968], [9.314, 4.531, 16.505], [7.939, 5.876, 17.409], [7.242, 7.808, 21.972], [8.988, 5.324, 23.733], [0.247, 7.767, 19.312], [9.414, 9.328, 19.672], [3.611, 0.878, 18.062], [5.491, 2.882, 23.785], [3.737, 5.281, 21.78], [10.341, 4.471, 19.771], [2.695, 2.896, 16.551], [7.238, 5.282, 21.777], [3.74, 2.559, 21.972], [5.489, 5.323, 23.735], [3.739, 4.03, 23.363], [8.992, 2.882, 23.789], [1.988, 1.447, 22.257], [2.228, 7.601, 15.11], [5.491, 8.133, 23.786], [7.241, 4.03, 23.361], [1.99, 5.325, 23.742], [3.124, 6.895, 12.407], [5.667, 6.71, 16.624], [3.549, 9.908, 19.637], [10.427, 0.766, 13.353], [10.279, 9.607, 16.628], [8.83, 1.301, 20.178], [10.536, 5.231, 17.999], [3.837, 7.946, 16.555], [2.315, 4.76, 14.367], [7.377, 2.982, 13.547], [5.595, 9.521, 16.605], [4.491, 1.074, 16.04], [3.193, 3.991, 19.315], [6.365, 1.485, 14.814], [0.536, 9.712, 15.033], [10.323, 4.407, 14.786], [3.042, 4.503, 15.968], [10.555, 8.057, 17.377], [6.172, 6.166, 13.175], [3.143, 9.983, 15.366], [4.272, 5.275, 13.064]]}, "run_times": ["melt and quench of 2 cells with the learned potential PET-MAD, 64 runs (165 atoms): 3,140 to 6,475 s each on 4 vCPUs (AMD EPYC, Intel Xeon).", "r²SCAN relaxation in VASP, 128 runs (165 atoms): 1,196 to 7,557 s each on 16 vCPUs (AMD EPYC, Intel Xeon).", "HSE06 single point in VASP, 4 runs (165 atoms): 1,632 to 2,377 s each on 16 vCPUs (AMD EPYC)."]}